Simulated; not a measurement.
{"formula": "PbBi2Po4", "space_group": "R-3m", "property": "effective masses", "method": {"name": "r²SCAN+rVV10 without spin–orbit coupling or phonons, as the bare bands' conductivity masses, averaged over each edge's carriers at 300 K", "program": "The DFT code and BoltzTraP2 26.3.1", "known_error": "In our tests on two lead chalcogenides, of whose gaps spin–orbit coupling takes much, masses without it were about four times the measured ones or more."}, "notes": ["A carrier's mass is the harmonic mean over directions.", "The distance to the next band is the least at one k-point, among the states within 0.1 eV of the edge.", "A density-of-states mass gives the effective density of states at 300 K, and can lie under the conductivity mass where a band isn't parabolic.", "Coordinates of k are in the reciprocal axes of the conventional cell.", "The remaining notes are on the crystal's structure and ground state.", "Nearly all the compounds of Po from which the hull is built are copies of like elements' compounds, so a missing competing phase is likelier than usual.", "Without spin–orbit coupling, the gap in r²SCAN+rVV10 of a compound of Pb, Bi or Po can be far wider than the real one, as it is in PbTe and Bi₂Te₃.", "With spin–orbit coupling a gap in r²SCAN+rVV10 is usually too narrow, so it needn't be nearer the real one than the gap without."], "caution": "Some of these results are doubtful; see the notes after them.", "structure": {"cell": {"a": 4.545, "c": 42.817}, "sites": [["Pb", "3a", 0, 0, 0], ["Bi", "6c", 0, 0, 0.4276], ["Po", "6c", 0, 0, 0.1353], ["Po", "6c", 0, 0, 0.2871]], "relaxed_in": "r²SCAN+rVV10", "starting_structure": "a guess, made by putting other elements into another crystal's structure, with its cell estimated from like compounds, by learned potentials and a fit to DFT's volumes"}, "values": {"electron_mass_mₑ": 0.082, "electron_masses_by_direction_mₑ": {"in the ab plane": 0.071, "along c": 0.12}, "electron_density_of_states_mass_mₑ": 0.072, "effective_density_of_conduction_states_at_300_K_per_cm3": 4.8e+17, "conduction_bottom_at": "zone-boundary point k = (0, 0, 1.5)", "distance_to_the_next_conduction_band_eV": 0.62, "hole_mass_mₑ": 0.13, "hole_masses_by_direction_mₑ": {"in the ab plane": 0.11, "along c": 0.17}, "hole_density_of_states_mass_mₑ": 0.15, "effective_density_of_valence_states_at_300_K_per_cm3": 1.4e+18, "valence_top_at": "zone-boundary point k = (0, 0, 1.5)", "distance_to_the_next_valence_band_eV": 0.27}, "ground_state": {"method": "r²SCAN+rVV10", "program": "dft", "energy_above_hull_meV_per_atom": 0, "magnetic_order": "none"}, "notes_on_the_results": {"notes": ["Spin–orbit coupling, which is left out, takes much of HSE06's gap, so the real masses may be far from these, and even several times lighter.", "With spin–orbit coupling HSE06 leaves little or no gap, so the real crystal may be a semimetal without these band edges.", "The remaining notes are on the crystal's structure and ground state.", "Spin–orbit coupling takes the ground state's density of states at the Fermi level from 0.00 to 0.11 per eV per atom."]}, "run_times": {"this_property": ["r²SCAN+rVV10 single point with band energies (7 atoms, 98 k-points, bands at 30 k-points): 15 s on 4 vCPUs (AMD EPYC).", "r²SCAN+rVV10 single point with band energies, 5 runs (7 atoms, 98 k-points): from 15 s to 47 s (both of those: bands at 320 k-points) on 16 vCPUs, summing to 2.9 min.", "BoltzTraP2, band interpolation and Boltzmann transport (7 atoms, 3 bands, 732 irreducible k-points): 21 s on 4 vCPUs (AMD EPYC).", "Together these used 48 vCPU-minutes."]}}